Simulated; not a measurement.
{"formula": "Cs2TlAgBr6", "space_group": "Fm-3m", "property": "band gap", "method": {"name": "HSE06, without phonons or spin–orbit coupling, but for the values that name the coupling", "program": "dft", "known_error": "In our tests HSE06 closed several narrow gaps, of up to 0.3 eV, and an optical one of 0.75 eV. A zero can also be false where the real crystal has a lower symmetry."}, "notes": ["The calculation keeps the crystal's symmetry, so it could miss a gap that needs orbitals or charges to order, or atoms to pair.", "The remaining notes are on the crystal's structure and ground state.", "r²SCAN+rVV10 puts Cu's and Ag's filled d levels too high, so such a compound's gap is typically 1 to 2 eV too narrow, and can close."], "structure": {"cell": {"a": 11.046}, "sites": [["Cs", "8c", 0.25, 0.25, 0.25], ["Tl", "4a", 0, 0, 0], ["Ag", "4b", 0.5, 0.5, 0.5], ["Br", "24e", 0.2521, 0, 0]], "relaxed_in": "r²SCAN+rVV10", "starting_structure": "a calculated one from the Materials Project"}, "values": {"band_gap_eV": 0.0, "band_gap_with_spin_orbit_eV": 0.0}, "measured": ["Measured: band gap 0.95 eV (double perovskite, direct, parity-forbidden transition).", "Measured: band gap 0.95 eV."], "ground_state": {"method": "r²SCAN+rVV10", "program": "dft", "energy_above_hull_meV_per_atom": 0, "band_gap_eV": 0.0, "band_gap_with_spin_orbit_eV": 0.0, "magnetic_order": "none"}, "notes_on_the_results": {"notes": ["The bands touch, cross or nearly do, so any gap is under 0.05 eV.", "The band edges aren't followed once the gap has closed, so how far the bands overlap or have crossed is unknown.", "When HSE06 is made self-consistent with spin–orbit coupling, any gap is still under 0.05 eV."]}, "run_times": {"this_property": ["HSE06 single point with band energies (10 atoms, 4×4×4 k-mesh, bands at 3 k-points): 40 s on 16 vCPUs (AMD EPYC).", "HSE06 single point (10 atoms, 4×4×4 k-mesh): 19 s on 16 vCPUs (AMD EPYC).", "HSE06+SOC single point with band energies (10 atoms, 4×4×4 k-mesh, bands at 2 k-points): 3.2 min on 32 vCPUs (Intel Xeon).", "Together these used 2.0 vCPU-hours."]}}